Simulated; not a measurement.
{"formula": "KInSiSe2S", "space_group": "C2/m", "property": "orbital make-up of the electronic states", "method": {"name": "r²SCAN+rVV10, with Löwdin's projections of the states", "program": "our DFT code", "known_error": "In our tests on 61 crystals, our DFT code and VASP agreed within 0.05 eV on a centre and 1 point on a share nine times in ten, but another choice of orbitals often changes a share by 10 to 60% of itself, and typically moves a centre by 0.1 eV, or by 0.3 for an early metal's d and 0.7 for a metal's p."}, "notes": ["Our DFT code projects the states on free atoms' orbitals, made orthogonal by Löwdin's method, and our own script averages over energy, so counts and shares are approximate.", "A shell's centre is the mean energy of the middle 80% of its filled states, over all its element's atoms, and its marks are the means around their 10% and 90% points. Its count includes its share of the bonds, so a formally empty shell has one too.", "Energies are from the valence-band top, and states are counted down to −17 eV. A shell may have gaps between its marks, so its centre is a mean and needn't be a level. Weight in a distant band can pull a mark far out, and the centre too.", "The shares of the highest filled and the lowest empty state are means over any states that are degenerate with them. Those within 0.3 eV can differ, since a flatter band nearby can outweigh that state.", "The rest of the states lies in shells that aren't named, such as most elements' outer s, or in no orbital, as between the atoms. Most metals' empty p shells aren't projected on, so their neighbours' counts and shares take in part of that weight.", "These states are calculated without spin–orbit coupling, which would split In 5p and Se 4p.", "The remaining notes are on the crystal's structure and ground state.", "The gap in r²SCAN+rVV10 is typically 20 to 30% too narrow, by our tests."], "values": {"filled_shells": {"K 3p": {"electrons_per_atom": 6.0, "centre_eV": -14.17, "lower_mark_eV": -14.3, "upper_mark_eV": -14.0}, "In 5s": {"electrons_per_atom": 1.8, "centre_eV": -3.07, "lower_mark_eV": -5.5, "upper_mark_eV": -0.4}, "In 5p": {"electrons_per_atom": 1.1, "centre_eV": null, "lower_mark_eV": null, "upper_mark_eV": -0.8}, "Si 3p": {"electrons_per_atom": 2.2, "centre_eV": null, "lower_mark_eV": null, "upper_mark_eV": -3.2}, "Se 4p": {"electrons_per_atom": 4.7, "centre_eV": -2.67, "lower_mark_eV": -5.4, "upper_mark_eV": -1.2}, "S 3p": {"electrons_per_atom": 4.6, "centre_eV": -3.9, "lower_mark_eV": -7.2, "upper_mark_eV": -1.8}}, "shares_within_0.3_eV_of_the_valence_band_top_percent": {"Se 4p": 45, "In 5s": 38, "In 5p": 7, "S 3p": 4, "Si 3p": 1, "the rest": 5}, "shares_within_0.3_eV_of_the_conduction_band_bottom_percent": {"In 5p": 33, "Se 4p": 13, "S 3p": 10, "Si 3p": 9, "In 5s": 1, "the rest": 34}, "shares_of_the_highest_filled_state_percent": {"Se 4p": 44, "In 5s": 39, "In 5p": 7, "S 3p": 5, "Si 3p": 1, "the rest": 4}, "shares_of_the_lowest_empty_state_percent": {"In 5p": 30, "S 3p": 15, "Se 4p": 11, "Si 3p": 7, "In 5s": 1, "the rest": 37}}, "structure": {"cell": {"a": 12.748, "b": 6.695, "c": 9.455, "beta": 123.76}, "sites": [["K", "4i", 0.2202, 0, 0.835], ["In", "4i", 0.3857, 0, 0.599], ["Si", "4i", 0.1066, 0, 0.1775], ["Se", "4i", 0.0958, 0, 0.4048], ["Se", "4i", 0.306, 0, 0.2446], ["S", "4g", 0, 0.2416, 0]], "relaxed_in": "r²SCAN+rVV10", "starting_structure": "a calculated one from the Open Quantum Materials Database"}, "ground_state": {"method": "r²SCAN+rVV10", "program": "our DFT code", "energy_above_hull_meV_per_atom": 87, "magnetic_order": "none"}, "notes_on_the_results": {"notes": ["Part of In 5p lies far down, among the s bands, which pull its lower mark down to −13.4 eV, and can pull its centre too, which comes out at −3.96 eV, so neither is given as a value.", "Part of Si 3p lies far down, among the s bands, which pull its lower mark down to −13.9 eV, and can pull its centre too, which comes out at −7.14 eV, so neither is given as a value.", "The highest energy at which K 3p holds most of the states is −14.10 eV, and the next band begins 0.30 eV above that."]}, "run_times": {"this_property": ["Our DFT code, r²SCAN+rVV10 single point with density of states (12 atoms, 5×5×5 k-mesh, 10×10×10 k-mesh for the density of states): 69 s on 16 vCPUs (Intel Xeon)."]}}